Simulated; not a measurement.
{"material": "TiNi on 4H-SiC(0001)", "family": "contacts to silicon carbide", "design": {"semiconductor": "4H-SiC", "face": "(0001)", "contact": "TiNi"}, "name": "TiNi on 4H-SiC(0001)", "semiconductor": "4H-SiC", "semiconductor_face": "(0001)", "contact": "TiNi", "contact_structure": "relaxed from COD 9010010", "contact_space_group": "P2_1/m", "spin": "none, so any magnetic order is left out", "terminating_element": null, "segregated_element": null, "method": "Periodic cells of alternating semiconductor and contact, each with two interfaces and its own orientation of the contact, which takes the strain. The learned potential PET-MAD chose each cell's endings and arrangement. Our DFT code then relaxed all but the semiconductor's middle in r²SCAN (PAW, 480 eV). A barrier joins r²SCAN's Fermi level to the bulk's HSE06 band edges through the electrostatic potential in that middle, with spin–orbit coupling in the valence edge. It is the named face's, and the interface energy is the mean of that face's and the opposite one's. The interface energy is against the bulk semiconductor and the strained contact, whose strain energy is the learned potential's, at the chemical potentials given, which are in the middle of any range that is left free, and against the pure element for any added atoms. That with no reservoir has each cell at the potentials that favour it least, of those that the two crystals allow. A relaxation has settled once its forces are under 0.12 eV/Å and the next step promises under 0.03 eV, or once they are under 0.35 eV/Å and two steps have gained under 0.03 eV.", "check_against_measurements": {"summary": "This method failed its comparison with measurements on such contacts. Against 8 published barriers of cleanly laid or reacted contacts on bare 6H-SiC, it was 0.39 eV off (root mean square), and 0.18 eV too high on average. Seven more, on oxygen-covered 3C-SiC, were 0.71 eV too low. Over all 15, the difference between two contacts was 0.51 eV off, which is worse than the 0.41 eV of predicting none, and had the right sign in only 12 of 23 pairs that differ by 0.2 eV or more. Most compounds, and interface energies, are unchecked. The calculated gaps are 0.11 to 0.14 eV under the measured ones in Hara's thesis (Kyoto University). So these values are this method's, and aren't known to be a real contact's.", "properties": {}}, "notes": ["on this polar face the barrier is rough, as the potential's slope in the semiconductor's middle is followed in a straight line to the face", "every interface is clean and at 0 K; the search lets the outer 3 to 4 Å of each crystal mix, which for a reactive metal can take up most or all of the contact, as that may be only 11 Å thick", "the search is short and can miss the lowest arrangement, and the barriers have no image lowering or band bending", "the k-mesh is shifted to leave out the zone's centre, so states at a band's very edge aren't sampled; a negative barrier means that the Fermi level lies in the band, and its size is rough", "VASP supplied the band edges' small steps from the k-mesh to the true extrema, and the spin–orbit shift", "the search could add or remove outer atoms, so the element that meets the contact needn't be the one that usually ends this face"], "caution": "Some of these results are doubtful; see the notes after them.", "electron_barrier_eV": 1.19, "hole_barrier_eV": 1.95, "hse06_band_gap_eV": 3.14, "interface_energy_J_per_m2": 1.06, "interface_energy_with_no_reservoir_J_per_m2": 1.45, "values_are": "means over the cells", "cells_without_a_result": 0, "barrier_standard_error_eV": 0.14, "barrier_standard_error_is": "from the 0.27 eV by which such a contact's cells usually scatter", "chemical_potentials_against_the_elements_eV": {"Si": -0.36, "C": -0.36, "Ti": -0.41, "Ni": -0.41}, "cells": [{"contact_face": "(10-1)", "contact_strains_percent": [0.5, -5.9], "area_angstrom2": 73.7, "formula": "C77Ni34Si72Ti41", "electron_barrier_eV": 1.18, "hole_barrier_eV": 1.96, "interface_energy_J_per_m2": 1.01, "rough_electron_barrier_at_the_opposite_face_eV": 0.63, "k_mesh": [4, 4, 1], "largest_force_eV_per_angstrom": 0.083, "relaxation_settled": true, "thickest_mixed_layer_angstrom": 1.1, "contact_atoms": 75, "contact_atoms_over_3.6_angstrom_from_the_semiconductors": 43, "structure_from_the_learned_potential": {"lattice_angstrom": [[9.227, 0.0, 0.0], [-4.614, 7.991, 0.0], [-5.962, 3.267, 34.295]], "species": ["Ti", "Ti", "Ti", "Ti", "Ni", "Ni", "Ni", "Ni", "Ni", "Ni", "Ni", "Ni", "Ti", "Ti", "Ti", "Ti", "Ti", "Ti", "Ti", "Ti", "Ti", "C", "C", "C", "C", "C", "C", "C", "C", "C", "Si", "Si", "Si", "Si", "Si", "Si", "Si", "Si", "Si", "C", "C", "C", "C", "C", "C", "C", "C", "C", "Si", "Si", "Si", "Si", "Si", "Si", "Si", "Si", "Si", "C", "C", "C", "C", "C", "C", "C", "C", "C", "Si", "Si", "Si", "Si", "Si", "Si", "Si", "Si", "Si", "C", "C", "C", "C", "C", "C", "C", "C", "C", "Si", "Si", "Si", "Si", "Si", "Si", "Si", "Si", "Si", "C", "C", "C", "C", "C", "C", "C", "C", "C", "Si", "Si", "Si", "Si", "Si", "Si", "Si", "Si", "Si", "C", "C", "C", "C", "C", "C", "C", "C", "C", "Si", "Si", "Si", "Si", "Si", "Si", "Si", "Si", "Si", "C", "C", "C", "C", "C", "C", "C", "C", "C", "Si", "Si", "Si", "Si", "Si", "Si", "Si", "Si", "Si", "C", "C", "C", "C", "C", "C", "C", "C", "Si", "Si", "C", "Si", "Si", "Si", "Si", "Si", "Si", "Si", "Ni", "Ni", "C", "C", "C", "C", "Ti", "Ti", "Ti", "C", "Ti", "Ti", "Ti", "Ti", "Ti", "Ni", "Ni", "Ni", "Ni", "Ni", "Ni", "Ni", "Ni", "Ti", "Ti", "Ti", "Ti", "Ti", "Ti", "Ti", "Ti", "Ni", "Ni", "Ni", "Ni", "Ni", "Ni", "Ni", "Ni", "Ti", "Ti", "Ti", "Ti", "Ti", "Ti", "Ti", "Ti", "Ni", "Ni", "Ni", "Ni", "Ni", "Ni", "Ni", "Ni", "Ti", "Ti", "Ti", "Ti"], "cartesian_positions_angstrom": [[4.877, 1.567, -15.076], [4.882, 5.677, -15.068], [0.239, 5.559, -14.729], [0.31, 1.715, -14.628], [2.754, 5.66, -13.908], [2.763, 1.759, -13.859], [-2.358, 5.345, -13.84], [6.827, 1.866, -13.72], [4.887, 3.614, -13.872], [0.902, 7.588, -13.744], [1.261, 3.714, -13.662], [-3.798, 7.568, -13.703], [7.796, 0.71, -12.04], [-0.214, 3.5, -12.01], [-1.465, 6.308, -11.986], [4.617, 6.119, -12.021], [4.604, 0.966, -12.053], [3.093, 3.584, -12.024], [6.178, 3.596, -11.885], [1.527, 6.18, -11.871], [1.527, 0.975, -11.881], [3.079, 0.023, -10.412], [-0.011, 5.32, -10.408], [-3.071, 5.335, -10.398], [1.549, 7.987, -10.414], [4.626, 2.667, -10.408], [3.067, 5.306, -10.395], [-4.604, 7.978, -10.389], [1.525, 2.666, -10.397], [7.679, 2.651, -10.382], [-0.002, 7.116, -9.755], [-3.072, 7.097, -9.746], [3.088, 7.093, -9.743], [6.156, 1.755, -9.747], [4.609, 4.441, -9.741], [-1.537, 4.448, -9.733], [1.523, 4.418, -9.742], [3.089, 1.791, -9.747], [-0.016, 1.773, -9.735], [-0.001, 7.101, -7.88], [-3.071, 7.103, -7.873], [3.076, 7.098, -7.873], [4.614, 4.438, -7.872], [-1.54, 4.437, -7.867], [1.533, 4.438, -7.871], [3.076, 1.777, -7.876], [6.149, 1.771, -7.873], [-0.001, 1.772, -7.867], [1.536, 6.213, -7.235], [-1.537, 6.214, -7.231], [1.539, 0.887, -7.233], [4.616, 6.214, -7.232], [6.15, 3.547, -7.232], [4.613, 0.886, -7.234], [3.074, 3.551, -7.232], [-0.002, 3.548, -7.228], [7.688, 0.884, -7.231], [1.538, 6.215, -5.355], [4.613, 0.887, -5.354], [3.076, 3.552, -5.353], [4.615, 6.215, -5.353], [7.689, 0.886, -5.352], [6.151, 3.55, -5.353], [-1.537, 6.215, -5.352], [1.539, 0.888, -5.353], [-0.0, 3.551, -5.351], [3.076, 7.102, -4.718], [6.151, 1.774, -4.718], [4.614, 4.439, -4.718], [-3.075, 7.103, -4.718], [0.0, 1.774, -4.718], [-1.538, 4.438, -4.718], [0.0, 7.102, -4.718], [3.076, 1.775, -4.718], [1.538, 4.439, -4.718], [3.076, 7.103, -2.836], [6.152, 1.776, -2.836], [4.614, 4.44, -2.836], [-3.076, 7.103, -2.836], [0.0, 1.776, -2.836], [-1.538, 4.44, -2.836], [0.0, 7.103, -2.836], [3.076, 1.776, -2.836], [1.538, 4.44, -2.836], [0.0, 0.0, -2.205], [7.69, 2.664, -2.205], [6.152, 5.327, -2.205], [-1.538, 7.991, -2.205], [1.538, 2.664, -2.205], [0.0, 5.327, -2.205], [1.538, 7.991, -2.205], [4.614, 2.664, -2.205], [3.076, 5.327, -2.205], [0.0, 0.0, -0.312], [7.69, 2.664, -0.312], [6.152, 5.327, -0.312], [-1.538, 7.991, -0.312], [1.538, 2.664, -0.312], [0.0, 5.327, -0.312], [1.538, 7.991, -0.312], [4.614, 2.664, -0.312], [3.076, 5.327, -0.312], [3.076, 7.103, 0.312], [6.152, 1.776, 0.312], [4.614, 4.44, 0.312], [-3.076, 7.103, 0.312], [0.0, 1.776, 0.312], [-1.538, 4.44, 0.312], [0.0, 7.103, 0.312], [3.076, 1.776, 0.312], [1.538, 4.44, 0.312], [3.076, 7.103, 2.199], [6.152, 1.776, 2.199], [4.614, 4.44, 2.199], [-3.076, 7.103, 2.199], [0.0, 1.776, 2.199], [-1.538, 4.44, 2.199], [0.0, 7.103, 2.199], [3.076, 1.776, 2.199], [1.538, 4.44, 2.199], [1.538, 6.215, 2.83], [4.614, 0.888, 2.83], [3.076, 3.552, 2.83], [4.614, 6.215, 2.83], [7.69, 0.888, 2.83], [6.152, 3.552, 2.83], [-1.538, 6.215, 2.83], [1.538, 0.888, 2.83], [0.0, 3.552, 2.83], [1.53, 6.214, 4.727], [4.624, 0.868, 4.751], [3.08, 3.531, 4.72], [4.616, 6.22, 4.703], [7.697, 0.903, 4.738], [6.159, 3.552, 4.73], [-1.534, 6.223, 4.756], [1.53, 0.912, 4.739], [-0.017, 3.553, 4.735], [3.079, 7.109, 5.296], [6.154, 1.779, 5.36], [4.614, 4.439, 5.295], [-3.087, 7.128, 5.319], [-0.009, 1.798, 5.397], [-1.544, 4.446, 5.372], [0.006, 7.091, 5.405], [3.092, 1.75, 5.37], [1.534, 4.425, 5.299], [1.548, 4.391, 7.156], [3.067, 7.113, 7.142], [4.604, 4.431, 7.149], [-3.111, 7.146, 7.185], [6.146, 1.782, 7.259], [3.121, 1.701, 7.277], [-1.55, 4.456, 7.314], [0.005, 7.051, 7.394], [3.039, 5.305, 7.698], [-3.109, 5.395, 7.756], [-0.014, 1.831, 7.369], [4.618, 2.684, 7.913], [6.186, 0.015, 7.867], [9.193, 0.009, 7.874], [1.644, 2.663, 7.875], [0.071, 5.2, 7.934], [-1.598, 7.894, 7.974], [7.597, 2.693, 7.997], [3.055, 6.919, 9.255], [4.611, 4.89, 9.277], [2.074, 2.738, 9.676], [0.226, 4.885, 9.798], [-1.899, 7.238, 9.828], [7.288, 2.803, 9.903], [0.237, 7.003, 9.996], [0.158, 2.763, 10.206], [-1.882, 4.974, 10.164], [4.962, 1.045, 10.292], [-3.949, 7.08, 10.406], [5.269, 2.986, 10.508], [2.384, 4.594, 10.537], [7.034, 0.828, 10.595], [2.84, 1.194, 10.678], [0.083, 4.933, 11.778], [4.775, 4.995, 11.788], [0.104, 0.892, 12.016], [3.027, 6.801, 11.841], [-1.566, 2.937, 12.03], [-1.544, 6.922, 11.896], [4.854, 0.968, 12.246], [3.286, 2.978, 12.432], [0.802, 2.947, 13.127], [0.705, 6.852, 13.13], [-3.979, 6.824, 13.267], [5.434, 3.056, 13.421], [7.423, 0.77, 13.596], [2.792, 0.826, 13.671], [-1.731, 5.028, 13.452], [2.892, 5.031, 13.66], [5.094, 0.917, 14.775], [0.43, 0.92, 14.679], [5.119, 4.936, 15.009], [0.461, 4.895, 14.656], [-1.207, 2.905, 14.722], [3.457, 2.952, 15.056], [-1.094, 6.884, 15.047], [3.52, 6.913, 15.192], [5.702, 2.88, 16.249], [1.052, 2.894, 16.05], [-3.46, 6.985, 16.117], [1.148, 6.897, 16.062], [7.862, 0.977, 16.556], [3.224, 0.961, 16.502], [-1.421, 4.81, 16.383], [3.203, 4.891, 16.68], [5.503, 0.874, 17.684], [0.877, 0.988, 17.732], [5.5, 4.892, 17.748], [0.8, 4.876, 17.551], [-0.761, 2.865, 17.936], [3.908, 2.953, 17.976], [-0.772, 6.867, 17.739], [3.841, 6.942, 17.936], [6.102, 2.842, 19.266], [1.502, 3.043, 19.089], [-3.102, 6.935, 18.892], [1.414, 6.811, 19.048]]}, "structure_relaxed_in_r2scan": {"lattice_angstrom": [[9.227, 0.0, 0.0], [-4.614, 7.991, 0.0], [-6.029, 3.162, 34.218]], "species": ["Ti", "Ti", "Ti", "Ti", "Ni", "Ni", "Ni", "Ni", "Ni", "Ni", "Ni", "Ni", "Ti", "Ti", "Ti", "Ti", "Ti", "Ti", "Ti", "Ti", "Ti", "C", "C", "C", "C", "C", "C", "C", "C", "C", "Si", "Si", "Si", "Si", "Si", "Si", "Si", "Si", "Si", "C", "C", "C", "C", "C", "C", "C", "C", "C", "Si", "Si", "Si", "Si", "Si", "Si", "Si", "Si", "Si", "C", "C", "C", "C", "C", "C", "C", "C", "C", "Si", "Si", "Si", "Si", "Si", "Si", "Si", "Si", "Si", "C", "C", "C", "C", "C", "C", "C", "C", "C", "Si", "Si", "Si", "Si", "Si", "Si", "Si", "Si", "Si", "C", "C", "C", "C", "C", "C", "C", "C", "C", "Si", "Si", "Si", "Si", "Si", "Si", "Si", "Si", "Si", "C", "C", "C", "C", "C", "C", "C", "C", "C", "Si", "Si", "Si", "Si", "Si", "Si", "Si", "Si", "Si", "C", "C", "C", "C", "C", "C", "C", "C", "C", "Si", "Si", "Si", "Si", "Si", "Si", "Si", "Si", "Si", "C", "C", "C", "C", "C", "C", "C", "C", "Si", "Si", "C", "Si", "Si", "Si", "Si", "Si", "Si", "Si", "Ni", "Ni", "C", "C", "C", "C", "Ti", "Ti", "Ti", "C", "Ti", "Ti", "Ti", "Ti", "Ti", "Ni", "Ni", "Ni", "Ni", "Ni", "Ni", "Ni", "Ni", "Ti", "Ti", "Ti", "Ti", "Ti", "Ti", "Ti", "Ti", "Ni", "Ni", "Ni", "Ni", "Ni", "Ni", "Ni", "Ni", "Ti", "Ti", "Ti", "Ti", "Ti", "Ti", "Ti", "Ti", "Ni", "Ni", "Ni", "Ni", "Ni", "Ni", "Ni", "Ni", "Ti", "Ti", "Ti", "Ti"], "cartesian_positions_angstrom": [[4.825, 1.661, -14.996], [4.896, 5.705, -15.064], [0.206, 5.783, -14.775], [0.335, 1.85, -14.53], [2.818, 5.851, -13.86], [2.727, 1.992, -13.759], [-2.41, 5.47, -13.817], [6.808, 1.981, -13.686], [4.871, 3.71, -13.804], [0.951, 7.694, -13.699], [1.186, 4.003, -13.637], [-4.193, 7.604, -13.742], [7.772, 0.711, -12.022], [-0.132, 3.453, -11.915], [-1.501, 6.233, -11.894], [4.623, 6.13, -11.891], [4.597, 0.965, -11.983], [3.102, 3.601, -11.928], [6.205, 3.59, -11.828], [1.544, 6.174, -11.833], [1.512, 0.889, -11.876], [3.091, 0.01, -10.413], [0.004, 5.313, -10.391], [-3.056, 5.325, -10.376], [1.539, 7.98, -10.402], [4.622, 2.655, -10.405], [3.068, 5.298, -10.384], [-4.604, 7.966, -10.389], [1.525, 2.651, -10.4], [7.684, 2.633, -10.374], [0.001, 7.106, -9.758], [-3.061, 7.093, -9.757], [3.083, 7.09, -9.763], [6.156, 1.744, -9.758], [4.617, 4.429, -9.757], [-1.523, 4.434, -9.744], [1.528, 4.408, -9.748], [3.081, 1.777, -9.767], [-0.012, 1.749, -9.753], [0.0, 7.095, -7.874], [-3.068, 7.098, -7.873], [3.078, 7.091, -7.876], [4.618, 4.431, -7.874], [-1.534, 4.429, -7.865], [1.536, 4.428, -7.868], [3.077, 1.77, -7.878], [6.15, 1.765, -7.872], [0.001, 1.763, -7.868], [1.539, 6.206, -7.246], [-1.535, 6.207, -7.241], [1.542, 0.882, -7.243], [4.618, 6.208, -7.247], [6.154, 3.541, -7.243], [4.613, 0.881, -7.244], [3.078, 3.544, -7.244], [0.002, 3.539, -7.238], [7.69, 0.877, -7.243], [1.539, 6.21, -5.352], [4.614, 0.883, -5.351], [3.078, 3.548, -5.351], [4.616, 6.211, -5.352], [7.69, 0.882, -5.35], [6.153, 3.546, -5.35], [-1.536, 6.211, -5.349], [1.541, 0.883, -5.35], [0.001, 3.546, -5.346], [3.077, 7.099, -4.724], [6.152, 1.771, -4.723], [4.616, 4.436, -4.724], [-3.074, 7.099, -4.723], [0.001, 1.77, -4.723], [-1.537, 4.435, -4.722], [0.002, 7.099, -4.723], [3.077, 1.772, -4.723], [1.539, 4.435, -4.723], [3.076, 7.103, -2.836], [6.152, 1.776, -2.836], [4.614, 4.44, -2.836], [-3.076, 7.103, -2.836], [0.0, 1.776, -2.836], [-1.538, 4.44, -2.836], [0.0, 7.103, -2.836], [3.076, 1.776, -2.836], [1.538, 4.44, -2.836], [0.0, 0.0, -2.205], [7.69, 2.664, -2.205], [6.152, 5.327, -2.205], [-1.538, 7.991, -2.205], [1.538, 2.664, -2.205], [0.0, 5.327, -2.205], [1.538, 7.991, -2.205], [4.614, 2.664, -2.205], [3.076, 5.327, -2.205], [0.0, 0.0, -0.312], [7.69, 2.664, -0.312], [6.152, 5.327, -0.312], [-1.538, 7.991, -0.312], [1.538, 2.664, -0.312], [0.0, 5.327, -0.312], [1.538, 7.991, -0.312], [4.614, 2.664, -0.312], [3.076, 5.327, -0.312], [3.076, 7.103, 0.312], [6.152, 1.776, 0.312], [4.614, 4.44, 0.312], [-3.076, 7.103, 0.312], [0.0, 1.776, 0.312], [-1.538, 4.44, 0.312], [0.0, 7.103, 0.312], [3.076, 1.776, 0.312], [1.538, 4.44, 0.312], [3.076, 7.103, 2.199], [6.152, 1.776, 2.199], [4.614, 4.44, 2.199], [-3.076, 7.103, 2.199], [0.0, 1.776, 2.199], [-1.538, 4.44, 2.199], [0.0, 7.103, 2.199], [3.076, 1.776, 2.199], [1.538, 4.44, 2.199], [1.538, 6.215, 2.83], [4.614, 0.888, 2.83], [3.076, 3.552, 2.83], [4.614, 6.215, 2.83], [7.69, 0.888, 2.83], [6.152, 3.552, 2.83], [-1.538, 6.215, 2.83], [1.538, 0.888, 2.83], [0.0, 3.552, 2.83], [1.534, 6.207, 4.718], [4.632, 0.865, 4.74], [3.083, 3.526, 4.711], [4.618, 6.215, 4.69], [7.702, 0.896, 4.724], [6.166, 3.548, 4.723], [-1.53, 6.216, 4.742], [1.537, 0.905, 4.729], [-0.009, 3.55, 4.726], [3.081, 7.102, 5.299], [6.162, 1.774, 5.365], [4.617, 4.435, 5.298], [-3.082, 7.12, 5.317], [-0.001, 1.789, 5.398], [-1.535, 4.444, 5.379], [0.01, 7.087, 5.404], [3.102, 1.745, 5.378], [1.542, 4.421, 5.31], [1.55, 4.384, 7.162], [3.076, 7.101, 7.134], [4.613, 4.422, 7.138], [-3.093, 7.127, 7.168], [6.162, 1.778, 7.246], [3.13, 1.697, 7.275], [-1.532, 4.448, 7.311], [0.016, 7.052, 7.379], [3.052, 5.298, 7.715], [-3.112, 5.381, 7.77], [-0.002, 1.817, 7.346], [4.635, 2.683, 7.94], [6.2, 0.016, 7.862], [9.216, 0.004, 7.878], [1.648, 2.648, 7.874], [0.083, 5.212, 7.945], [-1.594, 7.89, 7.969], [7.617, 2.678, 7.995], [3.08, 6.98, 9.234], [4.607, 4.95, 9.314], [2.056, 2.756, 9.66], [0.257, 4.916, 9.821], [-1.879, 7.269, 9.826], [7.314, 2.805, 9.892], [0.22, 7.027, 10.042], [0.165, 2.808, 10.275], [-1.854, 4.984, 10.161], [4.962, 1.063, 10.314], [-3.914, 7.073, 10.437], [5.276, 2.995, 10.495], [2.402, 4.602, 10.561], [7.044, 0.835, 10.595], [2.831, 1.236, 10.678], [0.11, 4.957, 11.794], [4.838, 4.974, 11.869], [0.108, 0.909, 12.026], [3.088, 6.816, 11.862], [-1.619, 2.976, 12.011], [-1.555, 6.914, 11.882], [4.92, 0.96, 12.249], [3.274, 2.993, 12.41], [0.774, 2.941, 13.157], [0.702, 6.865, 13.174], [-3.981, 6.872, 13.302], [5.4, 3.055, 13.428], [7.422, 0.806, 13.577], [2.801, 0.848, 13.636], [-1.772, 5.04, 13.426], [2.846, 5.018, 13.652], [5.085, 0.942, 14.804], [0.43, 0.938, 14.749], [5.07, 4.952, 14.983], [0.406, 4.908, 14.62], [-1.205, 2.91, 14.76], [3.451, 2.971, 15.068], [-1.124, 6.929, 15.028], [3.474, 6.928, 15.162], [5.672, 2.945, 16.282], [1.036, 2.955, 16.054], [-3.51, 6.975, 16.118], [1.102, 6.876, 16.061], [7.775, 0.994, 16.476], [3.158, 0.968, 16.459], [-1.472, 4.876, 16.363], [3.148, 4.927, 16.667], [5.422, 0.88, 17.618], [0.766, 1.018, 17.655], [5.406, 4.913, 17.781], [0.732, 4.906, 17.595], [-0.886, 2.904, 17.839], [3.806, 2.964, 17.912], [-0.842, 6.864, 17.721], [3.766, 6.966, 17.914], [5.872, 2.898, 19.381], [1.434, 3.05, 19.008], [-3.194, 6.974, 18.879], [1.403, 6.834, 19.035]]}}, {"contact_face": "(010)", "contact_strains_percent": [0.5, -4.2], "area_angstrom2": 65.5, "formula": "C59Ni41Si64Ti41", "electron_barrier_eV": 1.44, "hole_barrier_eV": 1.7, "interface_energy_J_per_m2": 1.38, "rough_electron_barrier_at_the_opposite_face_eV": 0.91, "k_mesh": [4, 4, 1], "largest_force_eV_per_angstrom": 0.165, "relaxation_settled": true, "thickest_mixed_layer_angstrom": 2.3, "contact_atoms": 82, "contact_atoms_over_3.6_angstrom_from_the_semiconductors": 49, "structure_from_the_learned_potential": {"lattice_angstrom": [[-6.152, 0.0, 0.0], [3.076, -10.655, 0.0], [-1.498, -1.251, 36.042]], "species": ["Ti", "Ti", "Ti", "Ni", "Ti", "Ti", "Ni", "Ni", "Ni", "Ni", "Si", "Ti", "Ti", "Ti", "Ti", "Ni", "Ti", "Ni", "Ni", "Ni", "Ni", "Si", "Si", "Ni", "Si", "Si", "Si", "Si", "Si", "Ti", "C", "C", "C", "C", "C", "C", "C", "C", "Si", "Si", "Si", "Si", "Si", "Si", "Si", "Si", "C", "C", "C", "C", "C", "C", "C", "C", "Si", "Si", "Si", "Si", "Si", "Si", "Si", "Si", "C", "C", "C", "C", "C", "C", "C", "C", "Si", "Si", "Si", "Si", "Si", "Si", "Si", "Si", "C", "C", "C", "C", "C", "C", "C", "C", "Si", "Si", "Si", "Si", "Si", "Si", "Si", "Si", "C", "C", "C", "C", "C", "C", "C", "C", "Si", "Si", "Si", "Si", "Si", "Si", "Si", "Si", "C", "C", "C", "C", "C", "C", "C", "C", "Si", "Si", "Si", "Si", "Si", "Si", "Si", "Si", "C", "C", "C", "C", "C", "C", "C", "C", "Si", "Si", "Si", "Si", "Si", "Si", "Si", "Si", "C", "C", "C", "Ti", "Ti", "Ti", "Ni", "Ni", "Ni", "Ni", "Ni", "Ti", "Ti", "Ti", "Ti", "Ni", "Ni", "Ni", "Ti", "Ni", "Ni", "Ti", "Ti", "Ti", "Ti", "Ti", "Ti", "Ti", "Ni", "Ni", "Ni", "Ni", "Ni", "Ni", "Ni", "Ni", "Ni", "Ni", "Ti", "Ti", "Ti", "Ti", "Ti", "Ti", "Ti", "Ti", "Ti", "Ti", "Ni", "Ni", "Ni", "Ni", "Ni", "Ni", "Ni", "Ni", "Ni", "Ni", "Ti", "Ti", "Ti", "Ti", "Ti"], "cartesian_positions_angstrom": [[0.052, -4.914, -13.993], [-2.303, -0.458, -13.783], [-1.846, -6.926, -13.711], [-2.477, -4.444, -13.785], [2.569, -9.043, -13.67], [-4.292, -2.586, -13.693], [-0.63, -2.408, -13.767], [-4.76, -0.073, -13.685], [1.828, -6.667, -13.687], [0.064, -8.676, -13.652], [0.192, -3.612, -11.867], [-2.142, -2.745, -11.844], [-3.89, -5.034, -11.785], [-0.009, -0.87, -11.744], [0.308, -7.048, -11.658], [-1.447, -5.255, -11.617], [-1.406, -9.219, -11.631], [-3.356, -0.712, -11.568], [-3.193, -7.536, -11.444], [1.377, -9.567, -11.374], [-4.346, -2.7, -10.778], [-1.699, -6.774, -9.944], [-1.799, -0.751, -9.849], [-0.491, -2.64, -9.81], [-3.144, -9.264, -9.794], [1.862, -6.55, -9.747], [-4.691, -0.74, -9.692], [0.123, -8.676, -9.69], [-2.746, -3.845, -9.684], [0.036, -4.922, -9.521], [-1.49, -6.25, -7.968], [-1.603, -0.861, -7.902], [1.534, -6.198, -7.888], [-3.093, -8.913, -7.891], [0.001, -3.534, -7.883], [0.014, -8.86, -7.829], [-4.624, -0.856, -7.823], [-3.043, -3.58, -7.829], [-0.033, -1.763, -7.281], [-3.056, -7.11, -7.277], [-3.09, -1.781, -7.247], [-4.586, -4.406, -7.233], [-1.536, -9.751, -7.217], [-1.525, -4.443, -7.22], [0.019, -7.11, -7.217], [1.528, -9.772, -7.211], [1.538, -9.769, -5.338], [0.006, -7.096, -5.345], [-1.53, -4.459, -5.342], [-1.537, -9.758, -5.34], [-3.066, -7.104, -5.38], [-4.615, -4.438, -5.352], [-0.015, -1.771, -5.371], [-3.081, -1.782, -5.356], [-3.075, -8.879, -4.716], [1.546, -6.213, -4.721], [-0.0, -3.545, -4.724], [0.002, -8.879, -4.71], [-1.534, -6.221, -4.712], [-3.073, -3.553, -4.719], [-4.622, -0.891, -4.725], [-1.544, -0.893, -4.717], [-3.076, -8.879, -2.836], [1.538, -6.215, -2.836], [0.0, -3.552, -2.836], [0.0, -8.879, -2.836], [-1.538, -6.215, -2.836], [-3.076, -3.552, -2.836], [-4.614, -0.888, -2.836], [-1.538, -0.888, -2.836], [-1.538, -7.991, -2.205], [-3.076, -5.327, -2.205], [-4.614, -2.664, -2.205], [1.538, -7.991, -2.205], [0.0, -5.327, -2.205], [-1.538, -2.664, -2.205], [-3.076, 0.0, -2.205], [0.0, 0.0, -2.205], [-1.538, -7.991, -0.312], [-3.076, -5.327, -0.312], [-4.614, -2.664, -0.312], [1.538, -7.991, -0.312], [0.0, -5.327, -0.312], [-1.538, -2.664, -0.312], [-3.076, 0.0, -0.312], [0.0, 0.0, -0.312], [-3.076, -8.879, 0.312], [1.538, -6.215, 0.312], [0.0, -3.552, 0.312], [0.0, -8.879, 0.312], [-1.538, -6.215, 0.312], [-3.076, -3.552, 0.312], [-4.614, -0.888, 0.312], [-1.538, -0.888, 0.312], [-3.076, -8.879, 2.199], [1.538, -6.215, 2.199], [0.0, -3.552, 2.199], [0.0, -8.879, 2.199], [-1.538, -6.215, 2.199], [-3.076, -3.552, 2.199], [-4.614, -0.888, 2.199], [-1.538, -0.888, 2.199], [1.538, -9.767, 2.83], [0.0, -7.103, 2.83], [-1.538, -4.44, 2.83], [-1.538, -9.767, 2.83], [-3.076, -7.103, 2.83], [-4.614, -4.44, 2.83], [0.0, -1.776, 2.83], [-3.076, -1.776, 2.83], [1.552, -9.762, 4.719], [0.002, -7.093, 4.717], [-1.534, -4.445, 4.756], [-1.55, -9.766, 4.715], [-3.056, -7.109, 4.737], [-4.617, -4.424, 4.735], [-0.019, -1.788, 4.735], [-3.077, -1.772, 4.719], [-3.073, -8.881, 5.381], [1.555, -6.21, 5.312], [-0.006, -3.552, 5.394], [0.002, -8.883, 5.292], [-1.528, -6.218, 5.383], [-3.074, -3.542, 5.354], [-4.628, -0.894, 5.311], [-1.549, -0.876, 5.357], [0.007, -8.898, 7.132], [1.584, -6.22, 7.156], [-4.66, -0.903, 7.161], [-1.572, -0.851, 7.244], [-3.071, -3.543, 7.24], [-3.063, -8.879, 7.335], [-1.505, -6.233, 7.339], [-0.028, -3.56, 7.373], [-3.172, 0.008, 7.833], [-4.609, -2.636, 7.866], [1.485, -7.984, 7.846], [0.096, -5.394, 7.856], [-1.456, -8.053, 7.855], [-3.085, -5.312, 7.936], [-1.597, -2.59, 7.931], [0.007, -0.04, 7.947], [-1.122, -8.268, 9.758], [0.479, -5.705, 9.767], [-1.615, -2.188, 9.821], [0.199, -3.686, 9.956], [-1.45, -6.238, 9.998], [-3.158, -8.51, 10.013], [-1.238, -10.195, 9.976], [0.704, -7.676, 10.0], [0.024, -1.118, 10.088], [-2.375, -3.933, 10.134], [-3.834, -5.766, 10.126], [-3.746, -1.864, 10.295], [1.14, -10.472, 10.257], [-0.913, -8.464, 11.976], [-1.53, -2.191, 12.062], [1.63, -8.75, 12.111], [-5.26, -2.485, 12.141], [-1.04, -4.634, 12.176], [0.783, -6.272, 12.062], [-2.786, -6.722, 12.155], [-3.327, -0.279, 12.202], [-3.51, -4.282, 12.227], [-2.736, -10.608, 12.22], [-1.444, -6.077, 14.181], [-3.243, -8.173, 14.17], [1.074, -10.279, 14.136], [-3.871, -1.765, 14.163], [0.384, -3.922, 14.187], [0.376, -7.816, 14.146], [-1.41, -9.894, 14.178], [-0.252, -1.472, 14.161], [-2.114, -3.573, 14.198], [-4.001, -5.741, 14.197], [-0.938, -4.587, 16.226], [-2.769, -6.712, 16.224], [1.542, -8.844, 16.194], [-3.344, -0.306, 16.191], [-5.207, -2.433, 16.2], [0.849, -6.376, 16.221], [-0.964, -8.493, 16.213], [-2.789, -10.634, 16.169], [-1.574, -2.108, 16.203], [-3.44, -4.251, 16.214], [-1.452, -6.033, 18.286], [-3.28, -8.204, 18.208], [1.059, -10.324, 18.228], [-3.862, -1.771, 18.251], [0.425, -3.89, 18.232], [0.356, -7.857, 18.242], [-1.468, -9.978, 18.228], [-0.224, -1.426, 18.245], [-2.076, -3.54, 18.253], [-3.974, -5.72, 18.234], [-0.867, -4.502, 20.264], [-2.876, -6.814, 20.226], [1.525, -8.875, 20.284], [-3.334, -0.276, 20.288], [-5.196, -2.408, 20.298], [0.85, -6.392, 20.273], [-0.988, -8.524, 20.268], [-2.796, -10.599, 20.286], [-1.543, -2.083, 20.334], [-3.445, -4.251, 20.245]]}, "structure_relaxed_in_r2scan": {"lattice_angstrom": [[-6.152, 0.0, 0.0], [3.076, -10.655, 0.0], [-1.496, -1.232, 36.031]], "species": ["Ti", "Ti", "Ti", "Ni", "Ti", "Ti", "Ni", "Ni", "Ni", "Ni", "Si", "Ti", "Ti", "Ti", "Ti", "Ni", "Ti", "Ni", "Ni", "Ni", "Ni", "Si", "Si", "Ni", "Si", "Si", "Si", "Si", "Si", "Ti", "C", "C", "C", "C", "C", "C", "C", "C", "Si", "Si", "Si", "Si", "Si", "Si", "Si", "Si", "C", "C", "C", "C", "C", "C", "C", "C", "Si", "Si", "Si", "Si", "Si", "Si", "Si", "Si", "C", "C", "C", "C", "C", "C", "C", "C", "Si", "Si", "Si", "Si", "Si", "Si", "Si", "Si", "C", "C", "C", "C", "C", "C", "C", "C", "Si", "Si", "Si", "Si", "Si", "Si", "Si", "Si", "C", "C", "C", "C", "C", "C", "C", "C", "Si", "Si", "Si", "Si", "Si", "Si", "Si", "Si", "C", "C", "C", "C", "C", "C", "C", "C", "Si", "Si", "Si", "Si", "Si", "Si", "Si", "Si", "C", "C", "C", "C", "C", "C", "C", "C", "Si", "Si", "Si", "Si", "Si", "Si", "Si", "Si", "C", "C", "C", "Ti", "Ti", "Ti", "Ni", "Ni", "Ni", "Ni", "Ni", "Ti", "Ti", "Ti", "Ti", "Ni", "Ni", "Ni", "Ti", "Ni", "Ni", "Ti", "Ti", "Ti", "Ti", "Ti", "Ti", "Ti", "Ni", "Ni", "Ni", "Ni", "Ni", "Ni", "Ni", "Ni", "Ni", "Ni", "Ti", "Ti", "Ti", "Ti", "Ti", "Ti", "Ti", "Ti", "Ti", "Ti", "Ni", "Ni", "Ni", "Ni", "Ni", "Ni", "Ni", "Ni", "Ni", "Ni", "Ti", "Ti", "Ti", "Ti", "Ti"], "cartesian_positions_angstrom": [[0.046, -4.864, -14.0], [-2.369, -0.464, -13.8], [-1.854, -6.919, -13.717], [-2.461, -4.453, -13.816], [2.52, -9.026, -13.663], [-4.264, -2.634, -13.668], [-0.614, -2.34, -13.8], [-4.82, -0.11, -13.708], [1.817, -6.646, -13.704], [0.042, -8.674, -13.67], [0.26, -3.624, -11.854], [-2.092, -2.786, -11.875], [-3.807, -5.045, -11.773], [-0.014, -0.923, -11.768], [0.32, -7.082, -11.66], [-1.35, -5.28, -11.74], [-1.418, -9.305, -11.635], [-3.253, -0.706, -11.486], [-3.215, -7.569, -11.466], [1.405, -9.554, -11.295], [-4.246, -2.699, -10.831], [-1.727, -6.742, -10.004], [-1.693, -0.813, -9.817], [-0.398, -2.68, -9.85], [-3.09, -9.257, -9.783], [1.908, -6.458, -9.763], [-4.737, -0.819, -9.711], [0.01, -8.703, -9.704], [-2.689, -3.845, -9.676], [-0.013, -4.984, -9.518], [-1.503, -6.233, -7.972], [-1.604, -0.853, -7.888], [1.542, -6.199, -7.89], [-3.097, -8.908, -7.892], [-0.002, -3.538, -7.876], [0.001, -8.865, -7.847], [-4.63, -0.861, -7.842], [-3.041, -3.568, -7.834], [-0.037, -1.773, -7.286], [-3.055, -7.109, -7.284], [-3.094, -1.775, -7.252], [-4.588, -4.394, -7.241], [-1.546, -9.76, -7.224], [-1.528, -4.43, -7.215], [0.01, -7.112, -7.238], [1.52, -9.767, -7.222], [1.534, -9.766, -5.339], [0.002, -7.099, -5.352], [-1.531, -4.459, -5.334], [-1.539, -9.761, -5.34], [-3.067, -7.105, -5.379], [-4.614, -4.44, -5.35], [-0.016, -1.771, -5.367], [-3.085, -1.781, -5.354], [-3.078, -8.879, -4.721], [1.543, -6.212, -4.729], [-0.0, -3.546, -4.725], [-0.001, -8.878, -4.717], [-1.535, -6.22, -4.717], [-3.075, -3.553, -4.722], [-4.624, -0.891, -4.728], [-1.545, -0.892, -4.723], [-3.076, -8.879, -2.836], [1.538, -6.215, -2.836], [0.0, -3.552, -2.836], [0.0, -8.879, -2.836], [-1.538, -6.215, -2.836], [-3.076, -3.552, -2.836], [-4.614, -0.888, -2.836], [-1.538, -0.888, -2.836], [-1.538, -7.991, -2.205], [-3.076, -5.327, -2.205], [-4.614, -2.664, -2.205], [1.538, -7.991, -2.205], [0.0, -5.327, -2.205], [-1.538, -2.664, -2.205], [-3.076, 0.0, -2.205], [0.0, 0.0, -2.205], [-1.538, -7.991, -0.312], [-3.076, -5.327, -0.312], [-4.614, -2.664, -0.312], [1.538, -7.991, -0.312], [0.0, -5.327, -0.312], [-1.538, -2.664, -0.312], [-3.076, 0.0, -0.312], [0.0, 0.0, -0.312], [-3.076, -8.879, 0.312], [1.538, -6.215, 0.312], [0.0, -3.552, 0.312], [0.0, -8.879, 0.312], [-1.538, -6.215, 0.312], [-3.076, -3.552, 0.312], [-4.614, -0.888, 0.312], [-1.538, -0.888, 0.312], [-3.076, -8.879, 2.199], [1.538, -6.215, 2.199], [0.0, -3.552, 2.199], [0.0, -8.879, 2.199], [-1.538, -6.215, 2.199], [-3.076, -3.552, 2.199], [-4.614, -0.888, 2.199], [-1.538, -0.888, 2.199], [1.538, -9.767, 2.83], [0.0, -7.103, 2.83], [-1.538, -4.44, 2.83], [-1.538, -9.767, 2.83], [-3.076, -7.103, 2.83], [-4.614, -4.44, 2.83], [0.0, -1.776, 2.83], [-3.076, -1.776, 2.83], [1.55, -9.765, 4.714], [0.002, -7.102, 4.712], [-1.53, -4.452, 4.747], [-1.549, -9.772, 4.711], [-3.057, -7.11, 4.734], [-4.616, -4.431, 4.731], [-0.009, -1.792, 4.731], [-3.074, -1.78, 4.714], [-3.074, -8.883, 5.379], [1.552, -6.216, 5.318], [-0.005, -3.556, 5.395], [0.0, -8.888, 5.302], [-1.526, -6.224, 5.385], [-3.068, -3.551, 5.356], [-4.619, -0.894, 5.326], [-1.543, -0.879, 5.348], [0.005, -8.907, 7.137], [1.578, -6.231, 7.159], [-4.629, -0.9, 7.185], [-1.553, -0.865, 7.218], [-3.063, -3.558, 7.234], [-3.067, -8.889, 7.319], [-1.503, -6.24, 7.333], [-0.019, -3.566, 7.366], [-3.131, 0.009, 7.868], [-4.591, -2.65, 7.864], [1.483, -7.991, 7.85], [0.096, -5.4, 7.869], [-1.46, -8.063, 7.869], [-3.087, -5.324, 7.937], [-1.597, -2.59, 7.938], [0.008, -0.047, 7.946], [-1.16, -8.256, 9.751], [0.451, -5.68, 9.786], [-1.651, -2.168, 9.818], [0.18, -3.636, 9.948], [-1.475, -6.227, 9.998], [-3.194, -8.544, 10.029], [-1.257, -10.179, 10.024], [0.687, -7.666, 9.994], [-0.023, -1.063, 10.1], [-2.376, -3.919, 10.186], [-3.856, -5.709, 10.129], [-3.788, -1.858, 10.276], [1.083, -10.471, 10.363], [-0.909, -8.49, 11.945], [-1.526, -2.202, 12.045], [1.636, -8.718, 12.107], [-5.262, -2.493, 12.126], [-1.041, -4.622, 12.214], [0.794, -6.246, 12.025], [-2.753, -6.687, 12.165], [-3.416, -0.381, 12.241], [-3.478, -4.276, 12.272], [-2.77, -10.62, 12.293], [-1.45, -6.055, 14.16], [-3.288, -8.127, 14.149], [1.016, -10.253, 14.107], [-3.889, -1.759, 14.21], [0.374, -3.897, 14.218], [0.365, -7.786, 14.141], [-1.425, -9.851, 14.174], [-0.28, -1.471, 14.177], [-2.116, -3.54, 14.227], [-4.024, -5.72, 14.191], [-0.936, -4.613, 16.224], [-2.766, -6.727, 16.212], [1.545, -8.861, 16.184], [-3.348, -0.302, 16.188], [-5.212, -2.443, 16.211], [0.87, -6.397, 16.219], [-0.959, -8.499, 16.196], [-2.797, -10.638, 16.138], [-1.574, -2.116, 16.217], [-3.423, -4.267, 16.203], [-1.452, -6.02, 18.274], [-3.292, -8.179, 18.19], [1.034, -10.29, 18.208], [-3.9, -1.738, 18.238], [0.406, -3.879, 18.197], [0.35, -7.835, 18.237], [-1.483, -9.944, 18.225], [-0.239, -1.386, 18.234], [-2.1, -3.529, 18.243], [-3.97, -5.699, 18.233], [-0.859, -4.516, 20.237], [-2.838, -6.822, 20.216], [1.536, -8.88, 20.281], [-3.334, -0.284, 20.278], [-5.213, -2.422, 20.267], [0.879, -6.4, 20.248], [-0.953, -8.543, 20.248], [-2.796, -10.619, 20.276], [-1.551, -2.098, 20.278], [-3.446, -4.247, 20.231]]}}, {"contact_face": "(011)", "contact_strains_percent": [-1.5, -6.8], "area_angstrom2": 65.5, "formula": "C73Ni32Si72Ti40", "electron_barrier_eV": 1.15, "hole_barrier_eV": 1.98, "interface_energy_J_per_m2": 0.82, "rough_electron_barrier_at_the_opposite_face_eV": 0.63, "k_mesh": [4, 4, 1], "largest_force_eV_per_angstrom": 0.1, "relaxation_settled": true, "thickest_mixed_layer_angstrom": 1.8, "contact_atoms": 72, "contact_atoms_over_3.6_angstrom_from_the_semiconductors": 44, "structure_from_the_learned_potential": {"lattice_angstrom": [[-6.152, 0.0, 0.0], [3.076, -10.655, 0.0], [1.166, -3.389, 37.344]], "species": ["Ti", "Ti", "Ti", "Ti", "Ni", "Ni", "Ni", "Ni", "Ni", "Ni", "Ni", "Ni", "Ti", "Ti", "Ti", "Ti", "Ti", "Ti", "Ti", "Ti", "C", "C", "C", "C", "C", "C", "C", "C", "Si", "Si", "Si", "Si", "Si", "Si", "Si", "Si", "C", "C", "C", "C", "C", "C", "C", "C", "Si", "Si", "Si", "Si", "Si", "Si", "Si", "Si", "C", "C", "C", "C", "C", "C", "C", "C", "Si", "Si", "Si", "Si", "Si", "Si", "Si", "Si", "C", "C", "C", "C", "C", "C", "C", "C", "Si", "Si", "Si", "Si", "Si", "Si", "Si", "Si", "C", "C", "C", "C", "C", "C", "C", "C", "Si", "Si", "Si", "Si", "Si", "Si", "Si", "Si", "C", "C", "C", "C", "C", "C", "C", "C", "Si", "Si", "Si", "Si", "Si", "Si", "Si", "Si", "C", "C", "C", "C", "C", "C", "C", "C", "Si", "Si", "Si", "Si", "Si", "Si", "Si", "Si", "C", "C", "C", "C", "C", "C", "C", "C", "Si", "Si", "Si", "Si", "Si", "Si", "Si", "Si", "C", "C", "C", "C", "C", "C", "C", "C", "Si", "Si", "Si", "Si", "Si", "Si", "Si", "Si", "Ti", "Ti", "Ti", "Ti", "Ti", "Ti", "Ti", "Ti", "Ni", "Ni", "Ni", "Ni", "C", "Ni", "Ni", "Ni", "Ni", "Ti", "Ti", "Ti", "Ti", "Ti", "Ti", "Ti", "Ti", "Ni", "Ni", "Ni", "Ni", "Ni", "Ni", "Ni", "Ni", "Ti", "Ti", "Ti", "Ti", "Ti", "Ti", "Ti", "Ti", "Ni", "Ni", "Ni", "Ni", "Ni", "Ni", "Ni", "Ni", "Ti", "Ti", "Ti", "Ti"], "cartesian_positions_angstrom": [[-4.732, -5.66, -14.504], [-3.568, -2.639, -15.315], [0.65, -7.997, -15.295], [0.267, -10.604, -14.942], [-4.765, -0.868, -14.038], [0.751, -3.348, -13.853], [-1.011, -6.194, -13.84], [-1.296, -8.677, -14.019], [-3.04, -4.383, -13.619], [-1.563, -2.386, -13.797], [-0.81, -0.169, -13.66], [-3.851, -8.336, -13.7], [-2.993, -6.939, -12.119], [-3.198, -1.792, -12.165], [-4.614, -4.477, -11.782], [-1.655, -9.81, -12.01], [0.14, -7.193, -12.035], [-1.396, -4.391, -11.97], [0.02, -1.808, -11.93], [1.414, -9.735, -11.873], [-1.553, -7.989, -10.449], [-4.602, -2.674, -10.391], [-3.05, -5.322, -10.388], [0.019, -5.344, -10.378], [3.05, -10.656, -10.399], [-1.532, -2.661, -10.403], [-0.034, -10.663, -10.416], [1.539, -7.99, -10.383], [-1.531, -6.227, -9.754], [-3.045, -3.54, -9.732], [1.564, -6.237, -9.727], [-4.618, -0.893, -9.754], [-3.076, -8.875, -9.752], [-0.003, -3.552, -9.718], [-1.565, -0.895, -9.75], [-0.034, -8.873, -9.749], [-1.531, -6.241, -7.875], [-3.071, -3.554, -7.861], [1.543, -6.214, -7.859], [-4.62, -0.893, -7.878], [0.002, -3.557, -7.858], [-3.075, -8.873, -7.875], [-1.543, -0.897, -7.876], [-0.006, -8.879, -7.877], [-1.536, -4.46, -7.238], [-4.61, -4.44, -7.226], [-3.076, -7.106, -7.225], [0.007, -7.109, -7.227], [-3.081, -1.777, -7.223], [0.0, -1.777, -7.224], [1.536, -9.771, -7.243], [-1.542, -9.773, -7.238], [1.536, -9.78, -5.362], [-0.0, -7.108, -5.35], [-1.542, -4.447, -5.363], [-1.538, -9.753, -5.36], [-3.073, -7.102, -5.346], [-4.609, -4.428, -5.351], [0.007, -1.783, -5.346], [-3.085, -1.772, -5.345], [-3.083, -8.885, -4.72], [1.536, -6.209, -4.722], [-0.008, -3.558, -4.722], [0.006, -8.886, -4.72], [-1.535, -6.216, -4.718], [-3.069, -3.549, -4.718], [-4.618, -0.875, -4.719], [-1.535, -0.897, -4.719], [-3.076, -8.879, -2.836], [1.538, -6.215, -2.836], [0.0, -3.552, -2.836], [0.0, -8.879, -2.836], [-1.538, -6.215, -2.836], [-3.076, -3.552, -2.836], [-4.614, -0.888, -2.836], [-1.538, -0.888, -2.836], [-1.538, -7.991, -2.205], [-3.076, -5.327, -2.205], [-4.614, -2.664, -2.205], [1.538, -7.991, -2.205], [0.0, -5.327, -2.205], [-1.538, -2.664, -2.205], [-3.076, 0.0, -2.205], [0.0, 0.0, -2.205], [-1.538, -7.991, -0.312], [-3.076, -5.327, -0.312], [-4.614, -2.664, -0.312], [1.538, -7.991, -0.312], [0.0, -5.327, -0.312], [-1.538, -2.664, -0.312], [-3.076, 0.0, -0.312], [0.0, 0.0, -0.312], [-3.076, -8.879, 0.312], [1.538, -6.215, 0.312], [0.0, -3.552, 0.312], [0.0, -8.879, 0.312], [-1.538, -6.215, 0.312], [-3.076, -3.552, 0.312], [-4.614, -0.888, 0.312], [-1.538, -0.888, 0.312], [-3.076, -8.879, 2.199], [1.538, -6.215, 2.199], [0.0, -3.552, 2.199], [0.0, -8.879, 2.199], [-1.538, -6.215, 2.199], [-3.076, -3.552, 2.199], [-4.614, -0.888, 2.199], [-1.538, -0.888, 2.199], [1.538, -9.767, 2.83], [0.0, -7.103, 2.83], [-1.538, -4.44, 2.83], [-1.538, -9.767, 2.83], [-3.076, -7.103, 2.83], [-4.614, -4.44, 2.83], [0.0, -1.776, 2.83], [-3.076, -1.776, 2.83], [1.547, -9.763, 4.73], [0.004, -7.1, 4.738], [-1.543, -4.439, 4.735], [-1.536, -9.765, 4.736], [-3.078, -7.098, 4.733], [-4.614, -4.442, 4.731], [0.003, -1.77, 4.73], [-3.074, -1.772, 4.727], [-3.076, -8.873, 5.351], [1.539, -6.218, 5.351], [-0.003, -3.554, 5.343], [0.009, -8.878, 5.344], [-1.54, -6.219, 5.334], [-3.081, -3.548, 5.341], [-4.608, -0.887, 5.347], [-1.539, -0.881, 5.347], [-3.074, -8.872, 7.26], [-1.526, -0.876, 7.261], [-4.598, -0.885, 7.243], [1.529, -6.207, 7.251], [-1.543, -6.221, 7.225], [0.001, -3.546, 7.234], [0.007, -8.881, 7.25], [-3.078, -3.547, 7.244], [0.021, 0.006, 7.874], [-3.074, -5.329, 7.847], [1.538, -7.984, 7.872], [-0.019, -5.323, 7.85], [-1.53, -7.991, 7.87], [-1.537, -2.663, 7.854], [-4.62, -2.66, 7.852], [-3.068, 0.006, 7.87], [0.031, 0.008, 9.785], [-0.034, -5.322, 9.743], [1.553, -7.961, 9.79], [-3.086, -5.338, 9.753], [-1.523, -7.988, 9.787], [-4.631, -2.649, 9.758], [-3.044, 0.018, 9.769], [-1.55, -2.657, 9.765], [-3.09, -3.567, 10.301], [0.019, -8.871, 10.387], [1.506, -6.164, 10.355], [-1.542, -6.212, 10.409], [-4.576, -0.857, 10.384], [-0.031, -3.567, 10.364], [-3.057, -8.883, 10.417], [-1.519, -0.883, 10.378], [-4.583, -2.668, 12.171], [-1.47, -8.03, 12.387], [-3.154, -5.28, 12.331], [0.174, -10.617, 12.463], [1.581, -7.83, 12.277], [-1.749, -2.677, 12.32], [-0.002, -5.258, 12.466], [0.035, -0.29, 12.516], [-0.049, -2.82, 13.873], [-2.598, -6.898, 14.121], [-3.452, -9.123, 13.867], [-1.658, -4.689, 14.271], [-1.392, -1.317, 13.948], [0.4, -8.412, 14.261], [-3.715, -1.305, 14.235], [-3.984, -3.774, 14.272], [1.333, -6.115, 14.489], [-0.766, -6.83, 15.632], [-1.474, -9.544, 15.119], [-5.767, -1.291, 15.566], [0.266, -4.289, 15.765], [-3.164, -5.192, 16.304], [-3.798, -7.927, 15.965], [-1.836, 0.215, 15.331], [-2.142, -2.586, 15.562], [-4.205, -2.93, 16.821], [1.083, -6.349, 17.274], [0.257, -8.753, 16.941], [-3.628, -0.571, 16.778], [-1.147, -5.257, 17.668], [-1.976, -7.727, 17.673], [-5.905, 0.469, 17.32], [-0.441, -2.587, 17.496], [-2.465, -3.345, 18.56], [-3.129, -6.075, 19.189], [2.093, -8.639, 18.803], [-1.709, -0.663, 18.389], [0.89, -4.237, 18.749], [-0.153, -6.913, 19.32], [-0.904, -9.648, 18.851], [-4.806, -1.504, 18.882], [-0.648, -2.366, 20.083], [-1.124, -4.797, 20.201], [-2.005, -8.256, 20.574], [-6.153, 0.174, 20.102], [-3.391, -3.97, 20.654], [1.918, -7.388, 20.955], [0.774, -9.573, 20.71], [-2.968, -1.444, 20.51], [-4.906, -2.454, 21.752], [0.912, -5.206, 21.517], [-0.07, -7.711, 22.149], [-4.38, 0.229, 21.813]]}, "structure_relaxed_in_r2scan": {"lattice_angstrom": [[-6.152, 0.0, 0.0], [3.076, -10.655, 0.0], [1.461, -3.679, 37.362]], "species": ["Ti", "Ti", "Ti", "Ti", "Ni", "Ni", "Ni", "Ni", "Ni", "Ni", "Ni", "Ni", "Ti", "Ti", "Ti", "Ti", "Ti", "Ti", "Ti", "Ti", "C", "C", "C", "C", "C", "C", "C", "C", "Si", "Si", "Si", "Si", "Si", "Si", "Si", "Si", "C", "C", "C", "C", "C", "C", "C", "C", "Si", "Si", "Si", "Si", "Si", "Si", "Si", "Si", "C", "C", "C", "C", "C", "C", "C", "C", "Si", "Si", "Si", "Si", "Si", "Si", "Si", "Si", "C", "C", "C", "C", "C", "C", "C", "C", "Si", "Si", "Si", "Si", "Si", "Si", "Si", "Si", "C", "C", "C", "C", "C", "C", "C", "C", "Si", "Si", "Si", "Si", "Si", "Si", "Si", "Si", "C", "C", "C", "C", "C", "C", "C", "C", "Si", "Si", "Si", "Si", "Si", "Si", "Si", "Si", "C", "C", "C", "C", "C", "C", "C", "C", "Si", "Si", "Si", "Si", "Si", "Si", "Si", "Si", "C", "C", "C", "C", "C", "C", "C", "C", "Si", "Si", "Si", "Si", "Si", "Si", "Si", "Si", "C", "C", "C", "C", "C", "C", "C", "C", "Si", "Si", "Si", "Si", "Si", "Si", "Si", "Si", "Ti", "Ti", "Ti", "Ti", "Ti", "Ti", "Ti", "Ti", "Ni", "Ni", "Ni", "Ni", "C", "Ni", "Ni", "Ni", "Ni", "Ti", "Ti", "Ti", "Ti", "Ti", "Ti", "Ti", "Ti", "Ni", "Ni", "Ni", "Ni", "Ni", "Ni", "Ni", "Ni", "Ti", "Ti", "Ti", "Ti", "Ti", "Ti", "Ti", "Ti", "Ni", "Ni", "Ni", "Ni", "Ni", "Ni", "Ni", "Ni", "Ti", "Ti", "Ti", "Ti"], "cartesian_positions_angstrom": [[-4.954, -5.549, -14.332], [-3.473, -2.42, -15.263], [0.137, -7.828, -15.322], [0.353, -10.473, -14.477], [-4.684, -0.846, -13.856], [0.779, -3.172, -13.776], [-1.264, -6.238, -13.822], [-1.738, -8.816, -14.187], [-3.111, -4.281, -13.666], [-1.502, -2.041, -13.692], [-0.456, 0.226, -13.754], [-4.209, -8.178, -13.857], [-3.117, -6.958, -12.127], [-3.159, -1.808, -11.986], [-4.647, -4.437, -11.747], [-1.493, -9.789, -11.944], [0.07, -7.218, -12.06], [-1.414, -4.38, -11.965], [0.051, -1.786, -11.837], [1.477, -9.775, -11.854], [-1.544, -7.989, -10.461], [-4.599, -2.67, -10.359], [-3.056, -5.34, -10.402], [0.002, -5.349, -10.392], [3.077, -10.653, -10.381], [-1.536, -2.672, -10.394], [-0.003, -10.681, -10.39], [1.553, -7.991, -10.426], [-1.535, -6.235, -9.78], [-3.05, -3.557, -9.746], [1.554, -6.249, -9.765], [-4.609, -0.885, -9.742], [-3.063, -8.872, -9.776], [-0.007, -3.563, -9.734], [-1.54, -0.897, -9.749], [-0.007, -8.876, -9.791], [-1.532, -6.228, -7.883], [-3.069, -3.563, -7.866], [1.544, -6.224, -7.878], [-4.612, -0.895, -7.861], [0.004, -3.56, -7.861], [-3.071, -8.881, -7.886], [-1.536, -0.897, -7.868], [0.001, -8.884, -7.894], [-1.534, -4.456, -7.239], [-4.608, -4.452, -7.242], [-3.069, -7.11, -7.245], [0.003, -7.111, -7.25], [-3.074, -1.785, -7.236], [0.003, -1.782, -7.235], [1.541, -9.771, -7.255], [-1.535, -9.772, -7.248], [1.539, -9.771, -5.358], [0.003, -7.11, -5.354], [-1.536, -4.449, -5.348], [-1.536, -9.77, -5.354], [-3.074, -7.109, -5.352], [-4.612, -4.447, -5.35], [0.001, -1.782, -5.346], [-3.074, -1.783, -5.346], [-3.075, -8.883, -4.725], [1.54, -6.221, -4.724], [0.002, -3.558, -4.722], [0.002, -8.883, -4.724], [-1.536, -6.222, -4.723], [-3.074, -3.558, -4.722], [-4.612, -0.891, -4.723], [-1.537, -0.891, -4.723], [-3.076, -8.879, -2.836], [1.538, -6.215, -2.836], [0.0, -3.552, -2.836], [0.0, -8.879, -2.836], [-1.538, -6.215, -2.836], [-3.076, -3.552, -2.836], [-4.614, -0.888, -2.836], [-1.538, -0.888, -2.836], [-1.538, -7.991, -2.205], [-3.076, -5.327, -2.205], [-4.614, -2.664, -2.205], [1.538, -7.991, -2.205], [0.0, -5.327, -2.205], [-1.538, -2.664, -2.205], [-3.076, 0.0, -2.205], [0.0, 0.0, -2.205], [-1.538, -7.991, -0.312], [-3.076, -5.327, -0.312], [-4.614, -2.664, -0.312], [1.538, -7.991, -0.312], [0.0, -5.327, -0.312], [-1.538, -2.664, -0.312], [-3.076, 0.0, -0.312], [0.0, 0.0, -0.312], [-3.076, -8.879, 0.312], [1.538, -6.215, 0.312], [0.0, -3.552, 0.312], [0.0, -8.879, 0.312], [-1.538, -6.215, 0.312], [-3.076, -3.552, 0.312], [-4.614, -0.888, 0.312], [-1.538, -0.888, 0.312], [-3.076, -8.879, 2.199], [1.538, -6.215, 2.199], [0.0, -3.552, 2.199], [0.0, -8.879, 2.199], [-1.538, -6.215, 2.199], [-3.076, -3.552, 2.199], [-4.614, -0.888, 2.199], [-1.538, -0.888, 2.199], [1.538, -9.767, 2.83], [0.0, -7.103, 2.83], [-1.538, -4.44, 2.83], [-1.538, -9.767, 2.83], [-3.076, -7.103, 2.83], [-4.614, -4.44, 2.83], [0.0, -1.776, 2.83], [-3.076, -1.776, 2.83], [1.533, -9.777, 4.723], [-0.006, -7.113, 4.721], [-1.544, -4.449, 4.725], [-1.543, -9.777, 4.725], [-3.082, -7.115, 4.717], [-4.619, -4.449, 4.724], [-0.004, -1.784, 4.718], [-3.081, -1.787, 4.72], [-3.082, -8.887, 5.35], [1.534, -6.227, 5.347], [-0.006, -3.557, 5.348], [-0.005, -8.888, 5.351], [-1.548, -6.229, 5.345], [-3.083, -3.56, 5.355], [-4.618, -0.9, 5.349], [-1.544, -0.9, 5.344], [-3.086, -8.891, 7.239], [-1.547, -0.906, 7.228], [-4.62, -0.908, 7.235], [1.529, -6.232, 7.233], [-1.554, -6.237, 7.228], [-0.011, -3.559, 7.234], [-0.008, -8.893, 7.24], [-3.089, -3.565, 7.249], [-0.009, -0.018, 7.853], [-3.085, -5.347, 7.869], [1.528, -8.003, 7.885], [-0.019, -5.342, 7.838], [-1.548, -8.009, 7.88], [-1.547, -2.675, 7.876], [-4.631, -2.677, 7.896], [-3.082, -0.019, 7.86], [-0.014, -0.028, 9.724], [-0.036, -5.352, 9.697], [1.522, -8.001, 9.784], [-3.08, -5.358, 9.761], [-1.55, -8.025, 9.779], [-4.645, -2.68, 9.799], [-3.074, -0.034, 9.744], [-1.547, -2.682, 9.776], [-3.08, -3.589, 10.349], [-0.017, -8.937, 10.374], [1.489, -6.177, 10.375], [-1.525, -6.238, 10.446], [-4.628, -0.862, 10.431], [-0.042, -3.63, 10.428], [-3.085, -8.941, 10.402], [-1.532, -0.901, 10.425], [-4.57, -2.715, 12.206], [-1.535, -8.087, 12.341], [-3.164, -5.346, 12.37], [0.043, -10.683, 12.533], [1.489, -7.91, 12.186], [-1.723, -2.686, 12.409], [-0.025, -5.342, 12.676], [0.008, -0.202, 12.694], [0.021, -2.757, 13.992], [-2.284, -6.842, 14.22], [-3.528, -8.799, 13.91], [-1.629, -4.61, 14.362], [-1.315, -1.242, 13.963], [0.255, -8.202, 14.244], [-3.989, -1.332, 14.323], [-3.952, -3.816, 14.297], [1.578, -6.166, 14.562], [-0.704, -6.782, 15.89], [-1.519, -9.559, 15.004], [-5.932, -1.198, 15.774], [0.304, -4.325, 15.802], [-3.092, -5.098, 16.523], [-3.712, -7.881, 16.104], [-1.861, 0.365, 15.202], [-2.185, -2.48, 15.536], [-4.25, -2.843, 16.764], [1.143, -6.388, 17.42], [0.254, -8.771, 16.986], [-3.668, -0.474, 16.732], [-1.049, -5.234, 17.885], [-1.918, -7.584, 17.886], [-5.793, 0.72, 17.347], [-0.559, -2.802, 17.566], [-2.651, -3.241, 18.66], [-2.987, -5.917, 19.4], [2.121, -8.547, 18.87], [-1.658, -0.606, 18.06], [1.041, -4.246, 18.811], [-0.042, -6.801, 19.59], [-0.859, -9.578, 18.933], [-5.036, -1.392, 18.656], [-0.874, -2.204, 20.015], [-0.862, -4.578, 20.38], [-1.774, -8.286, 20.77], [-6.243, 0.239, 20.176], [-3.005, -3.652, 21.082], [2.166, -7.442, 21.06], [0.744, -9.525, 20.755], [-3.133, -1.212, 20.228], [-5.092, -2.451, 21.334], [1.274, -5.244, 21.637], [0.262, -7.821, 22.372], [-4.432, 0.174, 21.846]]}}, {"contact_face": "(011)", "contact_strains_percent": [-1.6, -6.7], "area_angstrom2": 65.5, "formula": "C72Ni32Si73Ti39", "electron_barrier_eV": 0.99, "hole_barrier_eV": 2.15, "interface_energy_J_per_m2": 1.04, "rough_electron_barrier_at_the_opposite_face_eV": 0.58, "k_mesh": [4, 4, 1], "largest_force_eV_per_angstrom": 0.081, "relaxation_settled": true, "thickest_mixed_layer_angstrom": 0.6, "contact_atoms": 71, "contact_atoms_over_3.6_angstrom_from_the_semiconductors": 47, "structure_from_the_learned_potential": {"lattice_angstrom": [[-6.152, 0.0, 0.0], [3.076, -10.655, 0.0], [0.409, -3.391, 37.212]], "species": ["Ti", "Ti", "Ti", "Ti", "Ni", "Ni", "Ni", "Ni", "Ni", "Ni", "Ni", "Ni", "Ti", "Ti", "Ti", "Ti", "Ti", "Ti", "Ti", "Ti", "C", "C", "C", "C", "C", "C", "C", "C", "Si", "Si", "Si", "Si", "Si", "Si", "Si", "Si", "C", "C", "C", "C", "C", "C", "C", "C", "Si", "Si", "Si", "Si", "Si", "Si", "Si", "Si", "C", "C", "C", "C", "C", "C", "C", "C", "Si", "Si", "Si", "Si", "Si", "Si", "Si", "Si", "C", "C", "C", "C", "C", "C", "C", "C", "Si", "Si", "Si", "Si", "Si", "Si", "Si", "Si", "C", "C", "C", "C", "C", "C", "C", "C", "Si", "Si", "Si", "Si", "Si", "Si", "Si", "Si", "C", "C", "C", "C", "C", "C", "C", "C", "Si", "Si", "Si", "Si", "Si", "Si", "Si", "Si", "C", "C", "C", "C", "C", "C", "C", "C", "Si", "Si", "Si", "Si", "Si", "Si", "Si", "Si", "C", "C", "C", "C", "C", "C", "C", "C", "Si", "Si", "Si", "Si", "Si", "Si", "Si", "Si", "C", "C", "C", "C", "C", "C", "C", "C", "Si", "Si", "Si", "Si", "Si", "Si", "Si", "Si", "Ti", "Ti", "Ti", "Ti", "Ti", "Ti", "Ti", "Si", "Ni", "Ni", "Ni", "Ni", "Ni", "Ni", "Ni", "Ni", "Ti", "Ti", "Ti", "Ti", "Ti", "Ti", "Ti", "Ti", "Ni", "Ni", "Ni", "Ni", "Ni", "Ni", "Ni", "Ni", "Ti", "Ti", "Ti", "Ti", "Ti", "Ti", "Ti", "Ti", "Ni", "Ni", "Ni", "Ni", "Ni", "Ni", "Ni", "Ni", "Ti", "Ti", "Ti", "Ti"], "cartesian_positions_angstrom": [[-1.548, -8.95, -15.293], [-3.608, -0.919, -15.199], [-2.154, -6.277, -14.918], [-2.965, -3.659, -14.755], [-4.856, -2.486, -13.952], [-5.656, -0.082, -14.028], [-3.563, -8.33, -13.902], [-4.152, -5.797, -13.77], [0.225, -9.412, -13.813], [-0.471, -5.606, -13.508], [-1.735, -0.924, -13.682], [-0.912, -3.221, -13.566], [0.094, -7.27, -12.087], [-4.739, -4.36, -12.053], [-1.475, -9.769, -12.05], [-3.111, -1.833, -12.057], [-2.999, -7.099, -11.932], [0.022, -1.723, -11.916], [1.684, -9.775, -11.958], [-1.719, -4.468, -11.842], [-1.503, -7.996, -10.419], [1.572, -7.994, -10.417], [-3.06, -0.005, -10.428], [-0.008, -5.322, -10.397], [-4.642, -2.656, -10.397], [-3.059, -10.652, -10.393], [-1.571, -2.667, -10.386], [-3.104, -5.342, -10.372], [0.024, -8.887, -9.766], [1.519, -6.218, -9.747], [-3.041, -8.884, -9.748], [-4.594, -0.877, -9.748], [-1.551, -0.899, -9.746], [-1.518, -6.228, -9.735], [-0.021, -3.556, -9.732], [-3.117, -3.547, -9.733], [0.007, -8.882, -7.886], [-3.067, -8.877, -7.877], [-4.609, -0.889, -7.875], [1.531, -6.222, -7.87], [-1.54, -6.22, -7.868], [-1.536, -0.888, -7.874], [-0.007, -3.552, -7.864], [-3.087, -3.555, -7.865], [1.543, -9.767, -7.239], [-1.53, -9.768, -7.237], [-0.0, -7.11, -7.232], [-3.079, -7.105, -7.232], [0.002, -1.775, -7.233], [-1.545, -4.441, -7.231], [-3.075, -1.777, -7.23], [-4.621, -4.446, -7.228], [1.54, -9.767, -5.356], [-0.001, -7.106, -5.352], [-1.54, -4.441, -5.351], [-1.535, -9.767, -5.355], [-3.077, -7.104, -5.352], [-4.616, -4.442, -5.35], [0.002, -1.776, -5.353], [-3.074, -1.776, -5.35], [-3.074, -8.88, -4.719], [1.537, -6.217, -4.717], [-0.001, -3.552, -4.718], [0.002, -8.881, -4.718], [-1.539, -6.217, -4.718], [-3.078, -3.553, -4.718], [-4.613, -0.888, -4.718], [-1.536, -0.888, -4.719], [-3.076, -8.879, -2.836], [1.538, -6.215, -2.836], [0.0, -3.552, -2.836], [0.0, -8.879, -2.836], [-1.538, -6.215, -2.836], [-3.076, -3.552, -2.836], [-4.614, -0.888, -2.836], [-1.538, -0.888, -2.836], [-1.538, -7.991, -2.205], [-3.076, -5.327, -2.205], [-4.614, -2.664, -2.205], [1.538, -7.991, -2.205], [0.0, -5.327, -2.205], [-1.538, -2.664, -2.205], [-3.076, 0.0, -2.205], [0.0, 0.0, -2.205], [-1.538, -7.991, -0.312], [-3.076, -5.327, -0.312], [-4.614, -2.664, -0.312], [1.538, -7.991, -0.312], [0.0, -5.327, -0.312], [-1.538, -2.664, -0.312], [-3.076, 0.0, -0.312], [0.0, 0.0, -0.312], [-3.076, -8.879, 0.312], [1.538, -6.215, 0.312], [0.0, -3.552, 0.312], [0.0, -8.879, 0.312], [-1.538, -6.215, 0.312], [-3.076, -3.552, 0.312], [-4.614, -0.888, 0.312], [-1.538, -0.888, 0.312], [-3.076, -8.879, 2.199], [1.538, -6.215, 2.199], [0.0, -3.552, 2.199], [0.0, -8.879, 2.199], [-1.538, -6.215, 2.199], [-3.076, -3.552, 2.199], [-4.614, -0.888, 2.199], [-1.538, -0.888, 2.199], [1.538, -9.767, 2.83], [0.0, -7.103, 2.83], [-1.538, -4.44, 2.83], [-1.538, -9.767, 2.83], [-3.076, -7.103, 2.83], [-4.614, -4.44, 2.83], [0.0, -1.776, 2.83], [-3.076, -1.776, 2.83], [1.541, -9.766, 4.728], [-0.001, -7.1, 4.732], [-1.539, -4.437, 4.73], [-1.534, -9.764, 4.731], [-3.078, -7.101, 4.733], [-4.616, -4.441, 4.733], [0.002, -1.776, 4.733], [-3.074, -1.776, 4.728], [-3.074, -8.877, 5.346], [1.534, -6.215, 5.354], [-0.001, -3.554, 5.35], [0.006, -8.875, 5.345], [-1.54, -6.211, 5.346], [-3.079, -3.552, 5.344], [-4.61, -0.887, 5.342], [-1.537, -0.887, 5.341], [-1.546, -6.208, 7.244], [0.017, -8.87, 7.244], [-3.066, -8.879, 7.245], [-1.536, -0.886, 7.24], [-3.083, -3.55, 7.244], [-4.604, -0.886, 7.24], [1.53, -6.214, 7.261], [-0.006, -3.557, 7.255], [-1.524, -7.984, 7.852], [-6.144, -0.005, 7.85], [0.008, -10.64, 7.858], [-1.547, -2.661, 7.857], [-3.083, -5.324, 7.869], [-4.62, -2.662, 7.86], [1.556, -7.989, 7.88], [-0.016, -5.336, 7.89], [-1.51, -7.982, 9.742], [-6.135, -0.033, 9.745], [-1.563, -2.656, 9.757], [-3.1, -5.314, 9.776], [0.012, -10.626, 9.767], [-4.634, -2.668, 9.764], [1.584, -7.986, 9.799], [-0.044, -5.349, 9.806], [-2.989, -8.927, 10.342], [-0.037, -3.554, 10.364], [-1.546, -0.888, 10.357], [-4.58, -0.892, 10.354], [-3.094, -3.537, 10.359], [0.023, -8.833, 10.398], [1.533, -6.198, 10.396], [-1.606, -6.246, 10.44], [0.012, -0.123, 12.257], [1.889, -8.111, 12.284], [-4.733, -2.655, 12.316], [-0.103, -5.32, 12.3], [-1.558, -2.658, 12.355], [0.105, -10.52, 12.39], [-3.256, -5.096, 12.427], [-0.478, -7.822, 12.842], [-1.958, -9.225, 13.66], [-2.362, -6.857, 13.553], [-4.244, -0.874, 14.034], [-3.171, -3.034, 14.196], [0.727, -4.203, 14.23], [-0.308, -1.765, 14.33], [1.306, -6.757, 14.157], [1.973, -9.886, 14.263], [0.021, -8.903, 15.256], [-0.736, -6.235, 15.241], [-2.325, -0.897, 15.498], [-1.31, -3.559, 15.579], [-5.385, 0.107, 15.841], [-4.734, -2.611, 16.088], [-3.567, -5.248, 15.502], [-3.082, -7.982, 15.634], [1.806, -9.678, 16.935], [-0.49, -1.523, 17.08], [0.515, -4.761, 16.79], [1.14, -7.147, 16.789], [-0.462, -10.55, 17.515], [-2.756, -2.428, 17.474], [-1.834, -5.478, 17.309], [-1.161, -8.006, 17.347], [-2.495, -9.681, 18.671], [-4.765, -1.656, 18.914], [-3.823, -4.414, 18.454], [-3.181, -7.108, 18.574], [-1.724, -0.811, 19.065], [-0.76, -3.569, 18.596], [0.038, -6.212, 18.855], [0.694, -8.786, 18.94], [-0.626, -10.407, 20.216], [-2.775, -2.807, 20.006], [-2.007, -5.319, 19.975], [-1.327, -7.853, 20.198], [-6.043, -0.495, 20.73], [-5.05, -3.688, 20.438], [-4.234, -6.174, 20.602], [-3.587, -8.755, 20.738], [1.132, -10.647, 22.024], [-0.848, -2.614, 21.474], [-0.225, -5.302, 21.618], [0.663, -7.857, 21.81]]}, "structure_relaxed_in_r2scan": {"lattice_angstrom": [[-6.152, 0.0, 0.0], [3.076, -10.655, 0.0], [0.361, -3.378, 37.185]], "species": ["Ti", "Ti", "Ti", "Ti", "Ni", "Ni", "Ni", "Ni", "Ni", "Ni", "Ni", "Ni", "Ti", "Ti", "Ti", "Ti", "Ti", "Ti", "Ti", "Ti", "C", "C", "C", "C", "C", "C", "C", "C", "Si", "Si", "Si", "Si", "Si", "Si", "Si", "Si", "C", "C", "C", "C", "C", "C", "C", "C", "Si", "Si", "Si", "Si", "Si", "Si", "Si", "Si", "C", "C", "C", "C", "C", "C", "C", "C", "Si", "Si", "Si", "Si", "Si", "Si", "Si", "Si", "C", "C", "C", "C", "C", "C", "C", "C", "Si", "Si", "Si", "Si", "Si", "Si", "Si", "Si", "C", "C", "C", "C", "C", "C", "C", "C", "Si", "Si", "Si", "Si", "Si", "Si", "Si", "Si", "C", "C", "C", "C", "C", "C", "C", "C", "Si", "Si", "Si", "Si", "Si", "Si", "Si", "Si", "C", "C", "C", "C", "C", "C", "C", "C", "Si", "Si", "Si", "Si", "Si", "Si", "Si", "Si", "C", "C", "C", "C", "C", "C", "C", "C", "Si", "Si", "Si", "Si", "Si", "Si", "Si", "Si", "C", "C", "C", "C", "C", "C", "C", "C", "Si", "Si", "Si", "Si", "Si", "Si", "Si", "Si", "Ti", "Ti", "Ti", "Ti", "Ti", "Ti", "Ti", "Si", "Ni", "Ni", "Ni", "Ni", "Ni", "Ni", "Ni", "Ni", "Ti", "Ti", "Ti", "Ti", "Ti", "Ti", "Ti", "Ti", "Ni", "Ni", "Ni", "Ni", "Ni", "Ni", "Ni", "Ni", "Ti", "Ti", "Ti", "Ti", "Ti", "Ti", "Ti", "Ti", "Ni", "Ni", "Ni", "Ni", "Ni", "Ni", "Ni", "Ni", "Ti", "Ti", "Ti", "Ti"], "cartesian_positions_angstrom": [[-1.509, -8.989, -15.309], [-3.571, -0.954, -15.137], [-2.182, -6.291, -14.922], [-2.959, -3.703, -14.658], [-4.852, -2.539, -13.95], [-5.604, -0.1, -14.018], [-3.504, -8.363, -13.864], [-4.155, -5.796, -13.766], [0.226, -9.391, -13.808], [-0.495, -5.61, -13.535], [-1.691, -0.892, -13.649], [-0.902, -3.222, -13.558], [0.095, -7.206, -12.018], [-4.674, -4.347, -11.99], [-1.527, -9.769, -12.009], [-3.105, -1.836, -12.012], [-3.051, -7.057, -11.912], [0.021, -1.732, -11.893], [1.637, -9.767, -11.91], [-1.683, -4.448, -11.822], [-1.509, -7.991, -10.439], [1.561, -7.99, -10.412], [-3.065, -0.001, -10.421], [-0.009, -5.323, -10.401], [-4.643, -2.653, -10.401], [-3.066, -10.646, -10.398], [-1.562, -2.655, -10.375], [-3.105, -5.334, -10.378], [0.016, -8.884, -9.775], [1.515, -6.209, -9.758], [-3.046, -8.875, -9.768], [-4.598, -0.873, -9.767], [-1.551, -0.892, -9.757], [-1.526, -6.225, -9.759], [-0.02, -3.552, -9.746], [-3.111, -3.539, -9.75], [0.004, -8.879, -7.885], [-3.068, -8.876, -7.881], [-4.612, -0.887, -7.879], [1.531, -6.22, -7.872], [-1.542, -6.22, -7.876], [-1.538, -0.884, -7.874], [-0.008, -3.552, -7.868], [-3.088, -3.553, -7.868], [1.541, -9.765, -7.247], [-1.533, -9.768, -7.246], [-0.003, -7.108, -7.241], [-3.08, -7.104, -7.243], [-0.001, -1.774, -7.244], [-1.546, -4.442, -7.243], [-3.077, -1.776, -7.241], [-4.622, -4.445, -7.237], [1.539, -9.767, -5.354], [-0.003, -7.107, -5.351], [-1.542, -4.443, -5.352], [-1.537, -9.769, -5.354], [-3.078, -7.106, -5.351], [-4.617, -4.443, -5.348], [-0.0, -1.777, -5.352], [-3.076, -1.778, -5.35], [-3.075, -8.88, -4.723], [1.536, -6.218, -4.721], [-0.003, -3.553, -4.722], [0.0, -8.88, -4.722], [-1.54, -6.217, -4.722], [-3.078, -3.553, -4.722], [-4.614, -0.889, -4.722], [-1.538, -0.888, -4.723], [-3.076, -8.879, -2.836], [1.538, -6.215, -2.836], [0.0, -3.552, -2.836], [0.0, -8.879, -2.836], [-1.538, -6.215, -2.836], [-3.076, -3.552, -2.836], [-4.614, -0.888, -2.836], [-1.538, -0.888, -2.836], [-1.538, -7.991, -2.205], [-3.076, -5.327, -2.205], [-4.614, -2.664, -2.205], [1.538, -7.991, -2.205], [0.0, -5.327, -2.205], [-1.538, -2.664, -2.205], [-3.076, 0.0, -2.205], [0.0, 0.0, -2.205], [-1.538, -7.991, -0.312], [-3.076, -5.327, -0.312], [-4.614, -2.664, -0.312], [1.538, -7.991, -0.312], [0.0, -5.327, -0.312], [-1.538, -2.664, -0.312], [-3.076, 0.0, -0.312], [0.0, 0.0, -0.312], [-3.076, -8.879, 0.312], [1.538, -6.215, 0.312], [0.0, -3.552, 0.312], [0.0, -8.879, 0.312], [-1.538, -6.215, 0.312], [-3.076, -3.552, 0.312], [-4.614, -0.888, 0.312], [-1.538, -0.888, 0.312], [-3.076, -8.879, 2.199], [1.538, -6.215, 2.199], [0.0, -3.552, 2.199], [0.0, -8.879, 2.199], [-1.538, -6.215, 2.199], [-3.076, -3.552, 2.199], [-4.614, -0.888, 2.199], [-1.538, -0.888, 2.199], [1.538, -9.767, 2.83], [0.0, -7.103, 2.83], [-1.538, -4.44, 2.83], [-1.538, -9.767, 2.83], [-3.076, -7.103, 2.83], [-4.614, -4.44, 2.83], [0.0, -1.776, 2.83], [-3.076, -1.776, 2.83], [1.543, -9.765, 4.721], [0.001, -7.1, 4.725], [-1.538, -4.437, 4.722], [-1.532, -9.765, 4.725], [-3.077, -7.101, 4.727], [-4.614, -4.44, 4.726], [0.004, -1.776, 4.725], [-3.072, -1.775, 4.722], [-3.072, -8.876, 5.35], [1.536, -6.213, 5.357], [0.0, -3.552, 5.352], [0.009, -8.874, 5.348], [-1.539, -6.21, 5.349], [-3.076, -3.55, 5.346], [-4.608, -0.885, 5.346], [-1.534, -0.884, 5.345], [-1.542, -6.205, 7.236], [0.018, -8.869, 7.237], [-3.065, -8.876, 7.24], [-1.531, -0.881, 7.234], [-3.078, -3.547, 7.235], [-4.602, -0.884, 7.234], [1.532, -6.211, 7.253], [-0.003, -3.552, 7.247], [-1.523, -7.979, 7.859], [-6.138, -0.0, 7.864], [0.009, -10.64, 7.862], [-1.543, -2.654, 7.859], [-3.081, -5.319, 7.871], [-4.615, -2.659, 7.867], [1.558, -7.984, 7.887], [-0.013, -5.328, 7.893], [-1.504, -7.975, 9.735], [-6.119, -0.018, 9.75], [-1.556, -2.646, 9.746], [-3.09, -5.311, 9.762], [0.02, -10.624, 9.754], [-4.617, -2.665, 9.756], [1.59, -7.973, 9.797], [-0.038, -5.334, 9.799], [-2.983, -8.911, 10.374], [-0.028, -3.535, 10.386], [-1.538, -0.879, 10.384], [-4.568, -0.893, 10.387], [-3.078, -3.537, 10.389], [0.026, -8.836, 10.396], [1.538, -6.184, 10.413], [-1.597, -6.236, 10.452], [0.028, -0.094, 12.275], [1.808, -8.139, 12.3], [-4.712, -2.679, 12.333], [-0.075, -5.303, 12.304], [-1.522, -2.613, 12.41], [0.107, -10.488, 12.426], [-3.265, -5.114, 12.456], [-0.517, -7.767, 12.868], [-1.918, -9.236, 13.721], [-2.417, -6.885, 13.58], [-4.239, -0.888, 14.058], [-3.154, -3.08, 14.256], [0.702, -4.197, 14.277], [-0.288, -1.783, 14.381], [1.312, -6.718, 14.194], [2.03, -9.939, 14.313], [0.085, -8.891, 15.188], [-0.734, -6.244, 15.212], [-2.314, -0.918, 15.489], [-1.321, -3.554, 15.653], [-5.352, 0.09, 15.885], [-4.736, -2.615, 16.132], [-3.59, -5.238, 15.534], [-3.11, -7.986, 15.64], [1.799, -9.659, 16.947], [-0.508, -1.487, 17.126], [0.51, -4.78, 16.825], [1.123, -7.158, 16.813], [-0.458, -10.554, 17.512], [-2.787, -2.371, 17.503], [-1.827, -5.574, 17.304], [-1.164, -8.062, 17.308], [-2.502, -9.714, 18.662], [-4.769, -1.668, 18.934], [-3.797, -4.428, 18.404], [-3.19, -7.133, 18.554], [-1.767, -0.828, 19.135], [-0.778, -3.58, 18.607], [0.023, -6.202, 18.889], [0.652, -8.794, 18.937], [-0.657, -10.382, 20.22], [-2.766, -2.898, 19.997], [-2.029, -5.363, 19.983], [-1.384, -7.84, 20.204], [-6.07, -0.514, 20.728], [-5.05, -3.746, 20.42], [-4.243, -6.206, 20.594], [-3.635, -8.773, 20.714], [1.109, -10.66, 22.05], [-0.864, -2.621, 21.46], [-0.269, -5.286, 21.613], [0.611, -7.856, 21.756]]}}], "notes_on_the_results": {"notes": ["in 2 of its 4 cells the two crystals have mixed, so the interface isn't abrupt: the barrier there is that of the mixed layer found, and not of the contact's own crystal and face, and the interface energy includes the heat of that reaction, as far as this thin cell and short search let it go", "the search could add or remove atoms at the chemical potentials given, as if from a reservoir, and the interface energy includes what that gained; had the two crystals been their only source, with pure elements left over, the same cells would give 1.45 J/m², or less if those elements reacted in turn"]}, "run_times": ["structure search with the learned potential PET-MAD, 8 runs (170 to 224 atoms): 623 to 1,539 s each on 16 vCPUs (AMD EPYC, Intel Xeon).", "r²SCAN relaxation in our DFT code, 4 runs (205 to 224 atoms): 330 to 708 s each on 16 vCPUs (AMD EPYC, Intel Xeon).", "r²SCAN single point in our DFT code (224 atoms): 1,623 s on 16 vCPUs (AMD EPYC).", "r²SCAN single point in our DFT code, 3 runs (205 to 217 atoms): 319 to 352 s each on 16 vCPUs (AMD EPYC, Intel Xeon)."]}